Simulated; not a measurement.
{"formula": "NiPt3", "space_group": "Pm-3m", "property": "thermal expansion", "method": {"name": "the quasi-harmonic approximation to first order (Grüneisen's relation), by finite displacements in r²SCAN", "program": "The DFT code for the forces and stresses, with our own scripts for the phonons and their sums", "known_error": "In our test of r²SCAN on 24 metals, mostly elements, the mean coefficient near 300 K was typically 10% from the measured one, and nine in ten were within 27%."}, "notes": ["The phonons are frozen waves at 4 special wavevectors, in supercells of up to 24 atoms, with the crystal pulled and pushed by up to 0.8%.", "The modes and the stiffness are kept as at 0 K, so above 300 K a real crystal's coefficient usually rises further than these do.", "The full quasi-harmonic approximation, which lets the crystal soften as it swells, is no surer than the first order. Here the full approximation takes each frequency as a straight line in the strain. In our test on seven cubic crystals, a fifth to a third of its rise over the first-order value came from that simplification.", "In our test, a finer set of wavevectors typically moved the Grüneisen parameter of a group of modes by under 0.1, but by up to 0.4, and its mean frequency by up to 6%.", "The listed modes are at the volume of 0 K, and their Grüneisen parameters are for pressure from all sides. A single mode's is less sure than a group's, above all at a low frequency.", "Left out are defects, melting and other changes of phase, and any anharmonicity beyond the modes' shift with strain.", "The spins are held in their order of 0 K at every temperature, so the change of volume as that order is lost, as in Invar, is left out too, as is their heat capacity.", "In our test of r²SCAN on magnetic metals, the mean coefficient was 1% too high for Fe, 18% too high for Co, 19% too low for Ni (against values from memory), and 2.4 times the measured one for Cr, which is near its Néel point.", "A mean coefficient is over the directions, and at one temperature unless a range is named. The bulk moduli are Reuss's bound. Those at 0 and 300 K are the static lattice's at those temperatures' volumes, so they have only the softening that comes from swelling. The modes are grouped by frequency, and their Grüneisen parameters are weighted by heat capacity. Those, the thermal pressures and any compliances are at the volume of 0 K with zero-point motion, and the mean coefficient is the thermal pressure over three times the modulus there.", "Wavevectors q are in the reciprocal axes of the conventional cell.", "The values leave out spin–orbit coupling.", "The remaining notes are on the crystal's structure and ground state.", "r²SCAN can give a metal moments that are too large, or that the real one lacks, and can choose the wrong order."], "caution": "Some of these results are doubtful; see the notes after them.", "structure": {"cell": {"a": 3.851}, "sites": [["Ni", "1a", 0, 0, 0], ["Pt", "3c", 0, 0.5, 0.5]], "relaxed_in": "r²SCAN", "starting_structure": "a calculated one from the Materials Project"}, "values": {"mean_linear_expansion_at_300_K_1e-6_per_K": 11.5, "mean_linear_expansion_by_temperature_1e-6_per_K": {"100 K": 8.9, "200 K": 11.0, "300 K": 11.5, "400 K": 11.8, "500 K": 11.9, "700 K": 12.1, "1000 K": 12.3, "1300 K": 12.5}, "mean_linear_expansion_from_300_to_1000_K_1e-6_per_K": 12.0, "fully_quasi_harmonic_expansion_at_300_K_1e-6_per_K": 13.0, "electrons_part_of_expansion_1e-6_per_K": 0.2, "mean_gruneisen_parameter_at_300_K": 2.97, "mean_frequency_by_third_of_the_modes_cm-1": {"lowest": 77, "middle": 135, "highest": 186}, "gruneisen_parameter_by_third_of_the_modes": {"lowest": 3.6, "middle": 2.5, "highest": 3.0}, "part_of_mean_expansion_by_third_of_the_modes_1e-6_per_K": {"lowest": 4.6, "middle": 3.2, "highest": 3.6}, "thermal_pressure_at_300_K_MPa_per_K": 8.6, "zero_point_swelling_percent_of_volume": 0.32, "volume_at_300_K_Å3_per_atom": 14.43, "density_at_300_K_g_per_cm3": 18.52, "static_bulk_modulus_GPa": 251, "bulk_modulus_at_0_K_GPa": 247, "bulk_modulus_at_300_K_GPa": 238, "heat_capacity_at_constant_pressure_at_300_K_J_per_K_mol_atoms": 25.6, "specific_heat_at_300_K_J_per_g_K": 0.159, "electrons_part_of_heat_capacity_J_per_K_mol_atoms": 0.9, "calculated_wavevectors": [{"at": "q = (1/6, 1/6, 1/6)", "percent_of_zone": 29.6, "modes_as_cm-1_and_gruneisen_parameter": [[44, 2.1], [44, 2.1], [99, 2.4], [103, 2.7], [118, 2.4], [118, 2.4], [156, 2.5], [156, 2.5], [178, 2.08], [187, 3.03], [187, 3.03], [200, 2.36]]}, {"at": "q = (1/2, 1/6, 1/6)", "percent_of_zone": 44.4, "modes_as_cm-1_and_gruneisen_parameter": [[69, 5.1], [79, 8.5], [83, 0.3], [87, 2.4], [117, 3.7], [141, 2.5], [143, 2.2], [153, 2.4], [175, 3.41], [179, 3.36], [187, 4.11], [191, 2.37]]}, {"at": "q = (1/2, 1/2, 1/6)", "percent_of_zone": 22.2, "modes_as_cm-1_and_gruneisen_parameter": [[31, 11.0], [88, 2.5], [88, 2.5], [109, 2.2], [117, 2.2], [117, 2.2], [135, 2.2], [137, 2.7], [176, 3.01], [183, 3.13], [183, 3.13], [206, 2.37]]}, {"at": "R", "percent_of_zone": 3.7, "modes_as_cm-1_and_gruneisen_parameter": [[72, 1.1], [72, 1.1], [72, 1.1], [113, 2.2], [113, 2.2], [126, 2.8], [126, 2.8], [126, 2.8], [205, 2.17], [205, 2.17], [205, 2.17], [226, 2.47]]}]}, "ground_state": {"method": "r²SCAN", "program": "dft", "energy_above_hull_meV_per_atom": 13, "magnetic_order": "antiferromagnetic"}, "notes_on_the_results": {"notes": ["The wavevectors were chosen by the learned potential PET-OMat, which gives 10.7 × 10⁻⁶/K for the mean coefficient at 300 K, on a structure that the potential relaxed and DFT didn't. In our tests such a set typically missed a denser one's mean coefficient by 1%, and one time in ten by 4%.", "No mode at these wavevectors has a negative Grüneisen parameter.", "In DFT the crystal has no imaginary mode at the wavevectors that were calculated for these numbers, near the volume that zero-point motion gives it. The electrons are smeared by 0.25 eV, which can hide an instability that comes from states near the Fermi level. The crystal is stable throughout the zone in the learned potential PET-OMat, on a structure that the potential relaxed and DFT didn't.", "Its harmonic spectrum, by frozen waves, isn't settled, since shifts of the atoms by about 0.003 Å changed the energy or the moments by more than harmonic forces allow. So its stability isn't known, and the same may have spoilt the numbers here.", "The remaining notes are on the crystal's structure and ground state.", "Another structure of this formula, one built by analogy with a form of CoPt₃, in space group R-3m, lies 10 meV per atom below the crystal."]}, "run_times": {"this_property": ["The learned potential PET-OMat, relaxation, and quasi-harmonic phonons in supercells (4-atom unit cell): 21 s on 4 vCPUs (AMD EPYC).", "r²SCAN single point, 6 runs (8 atoms, 11×11×11 k-mesh, spin-polarised): 29 to 37 s each on 4 vCPUs (AMD EPYC), summing to 3.2 min.", "r²SCAN single point, 12 runs (spin-polarised): from 49 s (8 atoms, 6×6×6 k-mesh) to 8.0 min (24 atoms, 100 k-points) on 16 vCPUs, summing to 50 min.", "Together these used 14 vCPU-hours."]}}